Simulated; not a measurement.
{"formula": "P2Te4O13", "space_group": "P2_1/c", "property": "Bader charges", "method": {"name": "r²SCAN+rVV10, with Bader's analysis of the density", "program": "our DFT code", "known_error": "In our tests on over 100 crystals, our DFT code's and VASP's mean charges of an element differed by 0.01 e in the median, and by about 0.3 e at most, in perchlorates, where our DFT code's match a calculation with all the electrons."}, "notes": ["Sites are numbered by element in the order of the structure's list, and are given only where an element's atoms differ by 0.05 e or more.", "A Bader charge is not an oxidation state: in a salt it's usually smaller, and in an alloy it also counts how the atoms share the space.", "Our own script averages the atoms' charges, and gives any maximum of the density on a bond between two like atoms of a non-metal or metalloid to those atoms.", "The values leave out spin–orbit coupling.", "The remaining notes are on the crystal's structure and ground state.", "The gap in r²SCAN+rVV10 is typically 20 to 30% too narrow, by our tests."], "values": {"mean_charges_e": {"P": 3.86, "Te": 2.53, "O": -1.37}, "charges_of_unlike_sites_e": {"O1": -1.49, "O2": -1.21, "O3": -1.48, "O4": -1.52, "O5": -1.42, "O6": -1.19, "O7": -1.48, "O8": -1.5, "O9": -1.48, "O10": -1.2, "O11": -1.2, "O12": -1.48, "O13": -1.23}, "mean_basin_volumes_Å3": {"P": 2.8, "Te": 15.8, "O": 14.6}}, "structure": {"cell": {"a": 11.198, "b": 4.645, "c": 22.442, "beta": 117.17}, "sites": [["P", "4e", 0.1365, 0.2425, 0.4426], ["P", "4e", 0.3025, 0.2184, 0.1775], ["Te", "4e", 0.0091, 0.6916, 0.8106], ["Te", "4e", 0.1821, 0.737, 0.5598], ["Te", "4e", 0.3491, 0.7009, 0.925], ["Te", "4e", 0.4778, 0.1979, 0.8491], ["O", "4e", 0.0113, 0.0642, 0.3982], ["O", "4e", 0.0414, 0.6677, 0.2346], ["O", "4e", 0.1057, 0.1291, 0.9982], ["O", "4e", 0.1653, 0.0208, 0.9042], ["O", "4e", 0.182, 0.0141, 0.1292], ["O", "4e", 0.194, 0.5615, 0.8473], ["O", "4e", 0.2585, 0.0398, 0.4794], ["O", "4e", 0.2702, 0.1856, 0.7322], ["O", "4e", 0.3073, 0.0259, 0.6334], ["O", "4e", 0.3505, 0.5921, 0.5721], ["O", "4e", 0.4036, 0.6558, 0.3555], ["O", "4e", 0.4349, 0.0536, 0.203], ["O", "4e", 0.4353, 0.1551, 0.4246]], "relaxed_in": "r²SCAN+rVV10", "starting_structure": "a measured one from the Crystallography Open Database"}, "ground_state": {"method": "r²SCAN+rVV10", "program": "our DFT code", "energy_above_hull_meV_per_atom": 0, "magnetic_order": "none"}, "run_times": {"this_property": ["Our DFT code, r²SCAN+rVV10 single point with Bader charges (76 atoms, 42 k-points): 89 s on 16 vCPUs (AMD EPYC)."]}}